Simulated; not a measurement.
{"material": "amorphous Ge₂₈Se₃₉S₃₃", "family": "selector and phase-change alloys", "design": {"base": "Ge", "second": "Se", "second_percent": 39, "third": "S", "third_percent": 33, "fourth": null, "fourth_percent": 0}, "nominal_atomic_percent": {"Ge": 28.0, "S": 33.0, "Se": 39.0}, "method": "One cell of this glass, which learned potentials quenched from the melt and DFT then relaxed. One cell's values scatter about the glass's. The melts were cooled under a load, which was chosen to bring six trial glasses near their measured densities. So fast a quench leaves more disorder than a real glass has, and the composition may really crystallise or unmix. VASP then calculated the cells in r²SCAN+rVV10 at one k-point, without spin. A cell counts as relaxed if no force is over 0.15 eV/Å. A learned potential proposes how the ions follow a strain or a field, and directions in which it slides are pinned. That can leave one cell's modulus a fifth too high. The moduli are Voigt's averages, an upper bound. Neighbours are counted within 0.4 Å of the sum of their covalent radii but not across four-membered rings, and their means are over the atoms. The mean bond length averages each kind of bond's median. The formation energy is from the elements' crystals and molecules, whose runs had their own cutoff and k-meshes, with no correction. The electrons' responses are plain r²SCAN's. The spectrum is of independent electrons on a finer mesh, with the empty bands raised by HSE06's shift. Tauc's line is fitted where α is 100,000 to 400,000 per cm. The index is at 1550 nm, from that spectrum alone. The index leaves out the defects' absorption, below the Tauc gap or under 0.25 eV in r²SCAN. A nearly gapless cell's index can be a fifth from the others'.", "check_against_measurements": {"summary": "Against measurements on chalcogenide films and glasses, this method's mean error, and its root-mean-square error in a change, were: density 3% low and 4% (32 cases, and 1 with no value); Young's modulus 14% low and 20% (32 cases); index 7% high and 11% (18 cases); dielectric constant κ 4% high and 24% (8 cases, and 2 with no value); Tauc gap 22% low and 29% (27 cases). Over amorphous materials of all sorts, they were 1% high and 2% for 50 bond lengths, and 1% high and 13% for 53 coordination numbers. Between like materials the Tauc gap did no better than predicting no change. There were too few cases to judge dielectric constant κ. No formation energy or thermal conductivity was compared.", "properties": {"density": {"bar": "met", "least_change_taken_as_resolved": "10%"}, "Young's modulus": {"bar": "missed, with an error in a change of 20%, against a bar of 13% and 44% for predicting no change", "least_change_taken_as_resolved": "22%"}, "refractive index": {"bar": "missed, with an error in a change of 11%, against a bar of 3.5% and 22% for predicting no change", "least_change_taken_as_resolved": "13%"}, "mean bond length": {"bar": "missed, with an error in a change of 2.7% among films, against a bar of 2% and 22% for predicting no change", "least_change_taken_as_resolved": "4%"}, "mean coordination number": {"bar": "missed, with an error in a change of 13% (15% among films), against a bar of 10% and 69% for predicting no change", "least_change_taken_as_resolved": "17%"}}, "failed": {"Tauc gap, between like materials": "an error in a change of 29%, against a bar of 9% and 24% for predicting no change"}}, "atoms_in_the_cell": {"Ge": 28, "S": 33, "Se": 39}, "density_g_per_cm3": 3.486, "youngs_modulus_gpa": 10.671, "mean_coordination": 2.56, "mean_bond_length_angstrom": 2.302, "formation_energy_ev_per_atom": -0.193, "static_dielectric_constant": 6.687, "refractive_index": 2.234, "tauc_gap_ev": 2.117, "bulk_modulus_gpa": 9.364, "shear_modulus_gpa": 4.073, "electronic_dielectric_constant": 4.996, "hse06_gap_between_levels_at_gamma_ev": 2.286, "failures": [], "structure_from_the_learned_potential": {"cubic_cell_side_angstrom": 14.207, "positions_angstrom": {"Ge": [[7.786, 4.627, 11.13], [13.968, 12.704, 9.699], [10.731, 2.852, 2.563], [11.611, 4.428, 8.225], [12.371, 1.017, 1.094], [7.459, 13.19, 0.65], [3.97, 13.929, 1.085], [12.325, 9.833, 0.307], [12.261, 8.771, 3.069], [5.449, 5.373, 5.724], [13.966, 4.131, 1.859], [13.508, 9.452, 11.112], [4.58, 5.399, 12.216], [8.068, 4.524, 8.21], [6.336, 6.654, 2.657], [12.88, 5.994, 10.353], [2.161, 4.507, 4.52], [10.089, 9.972, 5.645], [10.562, 12.522, 13.67], [2.675, 7.9, 11.28], [8.451, 13.128, 6.237], [14.074, 1.337, 8.689], [2.184, 0.836, 4.084], [7.339, 6.173, 0.011], [7.786, 13.723, 12.077], [1.166, 5.361, 13.048], [7.421, 12.582, 8.906], [2.565, 10.438, 9.503]], "S": [[12.433, 10.873, 2.283], [13.01, 6.166, 8.124], [13.28, 9.139, 6.348], [6.646, 14.161, 10.258], [12.297, 7.747, 1.083], [6.359, 13.024, 7.014], [3.591, 12.374, 4.692], [3.944, 9.695, 11.136], [0.131, 13.546, 7.674], [9.347, 8.908, 7.505], [3.437, 14.162, 5.71], [5.872, 3.673, 11.746], [7.088, 11.867, 13.093], [10.496, 10.317, 13.323], [13.456, 4.924, 14.045], [8.001, 7.652, 1.532], [7.063, 10.511, 9.645], [11.586, 0.892, 3.199], [8.562, 3.006, 9.789], [1.556, 11.94, 10.788], [9.982, 13.591, 11.783], [1.003, 8.538, 9.805], [3.431, 1.502, 2.34], [3.24, 10.642, 7.572], [11.223, 4.508, 10.424], [3.699, 6.178, 10.319], [2.252, 0.826, 12.266], [6.195, 4.82, 1.359], [12.132, 7.744, 11.521], [1.404, 5.442, 2.609], [7.152, 6.443, 4.744], [7.878, 1.444, 3.894], [9.515, 12.917, 1.4]], "Se": [[12.146, 4.613, 3.284], [0.586, 13.394, 3.422], [12.8, 13.28, 14.032], [10.804, 2.53, 0.21], [4.943, 9.912, 2.399], [3.955, 7.048, 6.492], [9.687, 12.847, 8.23], [12.403, 10.902, 9.621], [5.812, 7.317, 12.844], [10.275, 8.146, 4.163], [7.58, 6.386, 9.584], [8.613, 3.431, 3.44], [2.438, 12.104, 0.976], [5.868, 13.057, 2.335], [6.186, 3.617, 7.118], [2.906, 0.653, 10.151], [4.028, 10.513, 0.311], [4.424, 4.053, 4.05], [0.364, 1.883, 1.293], [8.676, 11.509, 4.538], [0.889, 2.584, 5.014], [4.367, 0.796, 13.154], [1.727, 7.632, 13.393], [4.205, 7.699, 2.633], [7.228, 9.469, 7.712], [7.333, 1.106, 13.782], [1.523, 11.642, 4.748], [3.112, 4.196, 13.652], [13.318, 0.506, 10.791], [14.154, 10.515, 13.127], [9.128, 1.107, 5.743], [9.127, 5.241, 13.001], [0.671, 4.886, 10.803], [14.123, 8.269, 4.473], [2.046, 5.699, 6.594], [9.853, 4.846, 6.704], [12.246, 11.014, 5.872], [12.386, 2.365, 7.352], [2.027, 2.399, 8.897]]}}, "structure_relaxed_by_dft": {"cubic_cell_side_angstrom": 14.325, "positions_angstrom": {"Ge": [[7.791, 4.665, 11.268], [14.169, 12.877, 9.795], [10.855, 2.929, 2.579], [11.669, 4.501, 8.383], [12.457, 1.035, 1.113], [7.526, 13.34, 0.636], [4.018, 14.009, 1.104], [12.43, 9.927, 0.258], [12.352, 8.811, 3.01], [5.428, 5.35, 5.857], [14.108, 4.146, 1.807], [13.653, 9.597, 11.198], [4.552, 5.393, 12.284], [8.119, 4.528, 8.341], [6.27, 6.651, 2.758], [12.899, 6.17, 10.463], [2.149, 4.477, 4.536], [10.28, 10.093, 5.65], [10.657, 12.661, 13.776], [2.694, 7.985, 11.385], [8.491, 13.226, 6.208], [14.235, 1.445, 8.862], [2.211, 0.836, 4.071], [7.274, 6.116, 0.097], [7.874, 13.84, 12.154], [1.15, 5.427, 13.101], [7.555, 12.671, 8.949], [2.595, 10.545, 9.581]], "S": [[12.553, 10.929, 2.259], [13.005, 6.296, 8.225], [13.384, 9.111, 6.273], [6.761, 14.253, 10.302], [12.375, 7.82, 1.004], [6.425, 13.027, 7.072], [3.639, 12.485, 4.696], [3.981, 9.771, 11.218], [0.207, 13.792, 7.793], [9.545, 8.985, 7.505], [3.491, 14.282, 5.69], [5.86, 3.677, 11.792], [7.179, 11.99, 13.199], [10.594, 10.452, 13.403], [13.572, 4.938, 14.101], [7.94, 7.623, 1.603], [7.306, 10.581, 9.711], [11.669, 0.951, 3.225], [8.637, 3.045, 9.953], [1.617, 12.056, 10.896], [10.091, 13.739, 11.884], [1.016, 8.64, 9.918], [3.43, 1.5, 2.306], [3.214, 10.719, 7.623], [11.274, 4.633, 10.585], [3.712, 6.258, 10.396], [2.275, 0.735, 12.433], [6.103, 4.795, 1.469], [12.17, 7.956, 11.584], [1.508, 5.368, 2.546], [7.116, 6.442, 4.846], [7.927, 1.602, 3.857], [9.599, 13.075, 1.38]], "Se": [[12.319, 4.688, 3.257], [0.647, 13.492, 3.376], [12.895, 13.392, 14.197], [10.904, 2.57, 0.224], [5.003, 9.985, 2.508], [3.887, 7.022, 6.569], [9.792, 12.989, 8.175], [12.608, 11.069, 9.676], [5.795, 7.278, 12.998], [10.386, 8.244, 4.167], [7.622, 6.42, 9.698], [8.782, 3.57, 3.514], [2.539, 12.124, 0.978], [5.959, 13.205, 2.349], [6.225, 3.62, 7.264], [2.91, 0.64, 10.302], [4.196, 10.585, 0.369], [4.427, 3.966, 4.213], [0.35, 1.88, 1.271], [8.78, 11.569, 4.546], [0.871, 2.552, 5.022], [4.41, 0.771, 13.305], [1.827, 7.666, 13.533], [4.186, 7.794, 2.757], [7.44, 9.543, 7.771], [7.405, 1.125, 13.843], [1.574, 11.758, 4.736], [3.032, 4.111, 13.588], [13.472, 0.523, 10.933], [14.295, 10.616, 13.236], [9.05, 1.136, 5.76], [9.083, 5.224, 13.193], [0.624, 5.124, 10.825], [14.238, 8.3, 4.38], [1.972, 5.692, 6.599], [9.902, 4.816, 6.831], [12.464, 11.075, 5.872], [12.492, 2.445, 7.54], [2.087, 2.491, 9.173]]}}, "run_times": ["melt and quench on a learned NEP in LAMMPS, and an anneal on PET-MAD-S 1.6, 6 runs (100 atoms): 745 to 1,167 s each on 4 vCPUs (AMD EPYC, Intel Xeon).", "r²SCAN+rVV10 relaxation in VASP, 6 runs (100 atoms): 338 to 1,662 s each on 16 vCPUs (AMD EPYC, Intel Xeon).", "r²SCAN response to a field in VASP, 4 runs (100 atoms): 1,406 to 2,686 s each on 16 vCPUs (AMD EPYC).", "r²SCAN+rVV10 force constants in VASP, 4 runs (100 atoms): 485 to 995 s each on 16 vCPUs (AMD EPYC).", "r²SCAN+rVV10 elastic constants in VASP, 5 runs (100 atoms): 706 to 1,433 s each on 16 vCPUs (AMD EPYC, Intel Xeon).", "HSE06 levels in VASP, 4 runs (100 atoms): 154 to 248 s each on 16 vCPUs (AMD EPYC, Intel Xeon).", "r²SCAN optical spectrum in VASP, 4 runs (100 atoms): 420 to 1,637 s each on 16 vCPUs (AMD EPYC, Intel Xeon).", "r²SCAN+rVV10 elastic constants in VASP, with no result: 1,865 s on 16 vCPUs (Intel Xeon)."]}